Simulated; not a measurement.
{"material": "Si₀.₆₅₆₂₅Ge₀.₃₁₂₅Sn₀.₀₃₁₂₅/Si₀.₅Ge₀.₅ on Si₀.₅Ge₀.₅(001)", "family": "junctions of silicon, germanium and tin", "design": {"substrate": "Si0.5Ge0.5", "face": "001", "first": "Si0.65625Ge0.3125Sn0.03125", "second": "Si0.5Ge0.5"}, "junction": "Si₀.₆₅₆₂₅Ge₀.₃₁₂₅Sn₀.₀₃₁₂₅/Si₀.₅Ge₀.₅ on Si₀.₅Ge₀.₅(001)", "substrate": "Si0.5Ge0.5", "face": "001", "method": "VASP. Each layer is strained to the substrate's lattice and relaxed in r²SCAN+rVV10. Its band edges are HSE06's, plus the shift that spin–orbit coupling gives the valence edge in r²SCAN. A superlattice of the two, relaxed in r²SCAN, lines them up. An alloy's conduction edge is the centre of its lowest unfolded valley. Its valence edge comes from the centre of its cell's three top levels, split again by the standard three-band formula, with its parents' calculated splitting under this strain and the cell's own strength of spin–orbit coupling.", "check_against_measurements": {"summary": "Against 19 measured junctions on (001), the barrier for holes missed by 0.10 eV on average, which passed narrowly. Most were measured by only one laboratory each, 17 have pure silicon as one side, and only three differ in tin, by up to 10%. The four barriers for electrons all join silicon to alloys with at most 35% germanium, so those in germanium-rich or tin alloys are unchecked, as are junctions of germanium with its tin alloys, the (110) face and the gaps.", "properties": {"barrier for holes": {"bar": "met", "least_change_taken_as_resolved": "0.2 eV"}, "barrier for electrons": {"bar": "missed, with only four measured junctions against the six needed, though those were 0.05 eV off on average", "least_change_taken_as_resolved": "0.2 eV"}}}, "limits": "The atoms are at rest and the interfaces abrupt. Each layer is taken as coherent and uniform, whether or not it could be grown so. This method's gaps are mostly too small, by up to about 0.3 eV in cubic III–V compounds, 0.5 in cubic II–VI ones and 0.9 in ZnO, so it can close a narrow gap that is really open. Against the centre of the top levels in cells of 256 atoms, in r²SCAN without spin–orbit coupling, an alloy's valence edge was mostly within 0.04 eV, but up to 0.12 too low in alloys of very unlike anions, whose highest, partly localised level lay up to 0.18 above it. The small cell also mixes the valleys, so the conduction edge can lie 0.3 eV above the cell's lowest level, and is then uncertain by about 0.1.", "definition": "A barrier is the step in energy that a carrier meets in passing from the first layer into the second, as the mean of the superlattice's two interfaces. For electrons it is the second layer's conduction edge less the first's, and for holes the first layer's valence edge less the second's.", "barriers_eV": {"HSE06": {"electrons": 0.099, "holes": -0.057}, "HSE06 with spin–orbit coupling": {"electrons": 0.099, "holes": -0.066}}, "alignment_as_calculated": "of type II, with electrons in the first layer and holes in the second, whose edges lie 0.87 eV apart, though its smaller barrier is near enough to zero for the method's error to change the type", "first_layer": {"material": "Si0.65625Ge0.3125Sn0.03125", "cell": "one special quasirandom structure of 32 atoms", "unstrained_a_by_Vegards_law_A": 5.534, "mean_strain_in_plane_percent": 0.13, "strain_along_growth_axis_percent": -0.28, "mean_tensile_stress_in_plane_GPa": 0.4, "mean_bond_lengths_A": {"Ge–Ge": 2.431, "Ge–Sn": 2.554, "Si–Ge": 2.407, "Si–Si": 2.359, "Si–Sn": 2.53}, "band_gap_eV": {"HSE06": 0.984, "HSE06 with spin–orbit coupling": 0.935}, "HSE06_valleys_above_conduction_edge_eV": {"Δ": [0.06, 0.06, 0.0], "X": [0.11, 0.12, 0.14], "L": [0.64, 0.64, 0.62, 0.64], "Γ": [1.77]}, "splitting_of_top_two_valence_bands_from_its_parents_under_this_strain_eV": 0.011, "small_cells_own_highest_level_above_the_valence_edge_eV": 0.013, "structure_before_relaxing": {"cell_A": [[7.836, 0.0, 0.0], [0.0, 7.836, 0.0], [0.0, 0.0, 11.055]], "symbols": ["Ge", "Si", "Si", "Si", "Si", "Si", "Si", "Si", "Ge", "Ge", "Si", "Si", "Ge", "Si", "Si", "Si", "Si", "Si", "Si", "Ge", "Si", "Si", "Si", "Ge", "Ge", "Ge", "Si", "Ge", "Si", "Ge", "Si", "Sn"], "positions_A": [[0.0, 0.0, 0.691], [1.959, 0.0, 2.073], [1.959, 1.959, 3.455], [0.0, 1.959, 4.836], [0.0, 0.0, 6.218], [1.959, 0.0, 7.6], [1.959, 1.959, 8.982], [0.0, 1.959, 10.364], [0.0, 3.918, 0.691], [1.959, 3.918, 2.073], [1.959, 5.877, 3.455], [0.0, 5.877, 4.836], [0.0, 3.918, 6.218], [1.959, 3.918, 7.6], [1.959, 5.877, 8.982], [0.0, 5.877, 10.364], [3.918, 0.0, 0.691], [5.877, 0.0, 2.073], [5.877, 1.959, 3.455], [3.918, 1.959, 4.836], [3.918, 0.0, 6.218], [5.877, 0.0, 7.6], [5.877, 1.959, 8.982], [3.918, 1.959, 10.364], [3.918, 3.918, 0.691], [5.877, 3.918, 2.073], [5.877, 5.877, 3.455], [3.918, 5.877, 4.836], [3.918, 3.918, 6.218], [5.877, 3.918, 7.6], [5.877, 5.877, 8.982], [3.918, 5.877, 10.364]]}, "structure_after_relaxing": {"cell_A": [[7.836, 0.0, 0.0], [0.0, 7.836, 0.0], [0.0, 0.0, 11.037]], "symbols": ["Ge", "Si", "Si", "Si", "Si", "Si", "Si", "Si", "Ge", "Ge", "Si", "Si", "Ge", "Si", "Si", "Si", "Si", "Si", "Si", "Ge", "Si", "Si", "Si", "Ge", "Ge", "Ge", "Si", "Ge", "Si", "Ge", "Si", "Sn"], "positions_A": [[0.004, 0.002, 0.68], [1.956, 0.016, 2.108], [1.92, 1.923, 3.483], [0.002, 1.919, 4.82], [0.001, 0.016, 6.186], [1.931, 0.013, 7.554], [1.936, 1.947, 8.937], [0.004, 1.947, 10.3], [-0.001, 3.918, 0.63], [1.925, 3.905, 2.135], [1.937, 5.915, 3.462], [0.003, 5.919, 4.817], [0.027, 3.903, 6.148], [1.957, 3.902, 7.576], [1.85, 5.885, 8.857], [0.005, 5.89, 10.293], [3.915, 0.089, 0.82], [5.88, 0.016, 2.109], [5.914, 1.927, 3.488], [3.913, 1.948, 4.848], [3.918, 0.0, 6.258], [5.906, 0.014, 7.554], [5.901, 1.922, 8.958], [3.915, 1.916, 10.332], [3.918, 3.832, 0.769], [5.911, 3.905, 2.136], [5.898, 5.911, 3.468], [3.914, 5.889, 4.848], [3.894, 3.918, 6.228], [5.879, 3.901, 7.578], [5.986, 5.91, 8.878], [3.914, 5.916, 10.33]]}}, "second_layer": {"material": "Si0.5Ge0.5", "cell": "one special quasirandom structure of 32 atoms", "unstrained_a_by_Vegards_law_A": 5.541, "mean_strain_in_plane_percent": 0.0, "strain_along_growth_axis_percent": -0.26, "mean_tensile_stress_in_plane_GPa": 0.2, "mean_bond_lengths_A": {"Ge–Ge": 2.439, "Si–Ge": 2.396, "Si–Si": 2.359}, "band_gap_eV": {"HSE06": 1.027, "HSE06 with spin–orbit coupling": 0.968}, "HSE06_valleys_above_conduction_edge_eV": {"Δ": [0.06, 0.06, 0.0], "X": [0.2, 0.2, 0.13], "L": [0.46, 0.46, 0.46, 0.46], "Γ": [1.49]}, "splitting_of_top_two_valence_bands_from_its_parents_under_this_strain_eV": 0.0, "small_cells_own_highest_level_above_the_valence_edge_eV": 0.003, "structure_before_relaxing": {"cell_A": [[7.836, 0.0, 0.0], [0.0, 7.836, 0.0], [0.0, 0.0, 11.082]], "symbols": ["Ge", "Si", "Ge", "Ge", "Ge", "Ge", "Si", "Ge", "Si", "Si", "Si", "Ge", "Si", "Ge", "Ge", "Ge", "Ge", "Si", "Si", "Si", "Ge", "Ge", "Ge", "Si", "Si", "Si", "Ge", "Si", "Si", "Ge", "Si", "Si"], "positions_A": [[0.0, 0.0, 0.693], [1.959, 0.0, 2.078], [1.959, 1.959, 3.463], [0.0, 1.959, 4.848], [0.0, 0.0, 6.234], [1.959, 0.0, 7.619], [1.959, 1.959, 9.004], [0.0, 1.959, 10.389], [0.0, 3.918, 0.693], [1.959, 3.918, 2.078], [1.959, 5.877, 3.463], [0.0, 5.877, 4.848], [0.0, 3.918, 6.234], [1.959, 3.918, 7.619], [1.959, 5.877, 9.004], [0.0, 5.877, 10.389], [3.918, 0.0, 0.693], [5.877, 0.0, 2.078], [5.877, 1.959, 3.463], [3.918, 1.959, 4.848], [3.918, 0.0, 6.234], [5.877, 0.0, 7.619], [5.877, 1.959, 9.004], [3.918, 1.959, 10.389], [3.918, 3.918, 0.693], [5.877, 3.918, 2.078], [5.877, 5.877, 3.463], [3.918, 5.877, 4.848], [3.918, 3.918, 6.234], [5.877, 3.918, 7.619], [5.877, 5.877, 9.004], [3.918, 5.877, 10.389]]}, "structure_after_relaxing": {"cell_A": [[7.836, 0.0, 0.0], [0.0, 7.836, 0.0], [0.0, 0.0, 11.053]], "symbols": ["Ge", "Si", "Ge", "Ge", "Ge", "Ge", "Si", "Ge", "Si", "Si", "Si", "Ge", "Si", "Ge", "Ge", "Ge", "Ge", "Si", "Si", "Si", "Ge", "Ge", "Ge", "Si", "Si", "Si", "Ge", "Si", "Si", "Ge", "Si", "Si"], "positions_A": [[0.0, -0.0, 0.748], [1.976, -0.028, 2.099], [1.989, 1.974, 3.428], [-0.031, 1.99, 4.814], [-0.0, 0.0, 6.221], [1.977, 0.031, 7.628], [1.989, 1.977, 9.006], [0.031, 1.989, 10.385], [0.0, 3.918, 0.743], [1.973, 3.946, 2.046], [1.99, 5.862, 3.428], [0.031, 5.846, 4.814], [-0.0, 3.918, 6.218], [1.974, 3.888, 7.569], [1.989, 5.86, 9.006], [-0.031, 5.847, 10.385], [3.918, 0.0, 0.689], [5.86, 0.028, 2.099], [5.847, 1.974, 3.428], [3.946, 1.989, 4.813], [3.918, -0.0, 6.162], [5.859, -0.031, 7.628], [5.848, 1.976, 9.006], [3.89, 1.989, 10.383], [3.918, 3.918, 0.689], [5.863, 3.89, 2.046], [5.847, 5.862, 3.428], [3.89, 5.847, 4.813], [3.918, 3.918, 6.164], [5.862, 3.948, 7.569], [5.847, 5.859, 9.006], [3.946, 5.847, 10.383]]}}, "superlattice_before_relaxing": {"cell_A": [[7.836, 0.0, 0.0], [0.0, 7.836, 0.0], [0.0, 0.0, 33.134]], "symbols": ["Ge", "Si", "Si", "Si", "Si", "Si", "Si", "Si", "Ge", "Ge", "Si", "Si", "Ge", "Si", "Si", "Si", "Si", "Si", "Si", "Ge", "Si", "Si", "Si", "Ge", "Ge", "Ge", "Si", "Ge", "Si", "Ge", "Si", "Sn", "Ge", "Si", "Si", "Si", "Ge", "Ge", "Si", "Si", "Si", "Si", "Si", "Ge", "Ge", "Ge", "Si", "Ge", "Ge", "Si", "Ge", "Ge", "Ge", "Ge", "Si", "Ge", "Si", "Si", "Si", "Ge", "Si", "Ge", "Ge", "Ge", "Ge", "Si", "Si", "Si", "Ge", "Ge", "Ge", "Si", "Si", "Si", "Ge", "Si", "Si", "Ge", "Si", "Si", "Ge", "Si", "Ge", "Ge", "Si", "Si", "Si", "Ge", "Ge", "Si", "Si", "Si", "Si", "Si", "Ge", "Si"], "positions_A": [[0.004, 0.002, 0.68], [1.956, 0.016, 2.108], [1.92, 1.923, 3.483], [0.002, 1.919, 4.82], [0.001, 0.016, 6.186], [1.931, 0.013, 7.554], [1.936, 1.947, 8.937], [0.004, 1.947, 10.3], [7.836, 3.918, 0.63], [1.925, 3.905, 2.135], [1.937, 5.915, 3.462], [0.003, 5.919, 4.817], [0.027, 3.903, 6.148], [1.957, 3.902, 7.576], [1.85, 5.885, 8.857], [0.005, 5.89, 10.293], [3.915, 0.089, 0.82], [5.88, 0.016, 2.109], [5.914, 1.927, 3.488], [3.913, 1.948, 4.848], [3.918, 0.0, 6.258], [5.906, 0.014, 7.554], [5.901, 1.922, 8.958], [3.915, 1.916, 10.332], [3.918, 3.832, 0.769], [5.911, 3.905, 2.136], [5.898, 5.911, 3.468], [3.914, 5.889, 4.848], [3.894, 3.918, 6.228], [5.879, 3.901, 7.578], [5.986, 5.91, 8.878], [3.914, 5.916, 10.33], [0.004, 0.002, 11.716], [1.956, 0.016, 13.145], [1.92, 1.923, 14.52], [0.002, 1.919, 15.857], [7.836, 3.918, 11.667], [1.925, 3.905, 13.172], [1.937, 5.915, 14.499], [0.003, 5.919, 15.854], [3.915, 0.089, 11.857], [5.88, 0.016, 13.145], [5.914, 1.927, 14.525], [3.913, 1.948, 15.885], [3.918, 3.832, 11.806], [5.911, 3.905, 13.173], [5.898, 5.911, 14.505], [3.914, 5.889, 15.885], [0.0, 7.836, 17.303], [1.976, 7.808, 18.654], [1.989, 1.974, 19.983], [7.806, 1.99, 21.37], [7.836, 0.0, 22.776], [1.977, 0.031, 24.183], [1.989, 1.977, 25.561], [0.031, 1.989, 26.94], [0.0, 3.918, 17.298], [1.973, 3.946, 18.601], [1.99, 5.862, 19.983], [0.031, 5.846, 21.37], [0.0, 3.918, 22.773], [1.974, 3.888, 24.124], [1.989, 5.86, 25.562], [7.805, 5.847, 26.94], [3.918, 0.0, 17.244], [5.86, 0.028, 18.654], [5.847, 1.974, 19.983], [3.946, 1.989, 21.368], [3.918, 0.0, 22.717], [5.859, 7.806, 24.183], [5.848, 1.976, 25.562], [3.89, 1.989, 26.938], [3.918, 3.918, 17.244], [5.863, 3.89, 18.601], [5.847, 5.862, 19.983], [3.89, 5.847, 21.368], [3.918, 3.918, 22.719], [5.862, 3.948, 24.124], [5.847, 5.859, 25.561], [3.946, 5.847, 26.938], [0.0, 7.836, 28.356], [1.976, 7.808, 29.707], [1.989, 1.974, 31.036], [7.806, 1.99, 32.422], [0.0, 3.918, 28.35], [1.973, 3.946, 29.654], [1.99, 5.862, 31.036], [0.031, 5.846, 32.422], [3.918, 0.0, 28.297], [5.86, 0.028, 29.707], [5.847, 1.974, 31.036], [3.946, 1.989, 32.421], [3.918, 3.918, 28.297], [5.863, 3.89, 29.654], [5.847, 5.862, 31.036], [3.89, 5.847, 32.421]]}, "superlattice_after_relaxing": {"cell_A": [[7.836, 0.0, 0.0], [0.0, 7.836, 0.0], [0.0, 0.0, 33.134]], "symbols": ["Ge", "Si", "Si", "Si", "Si", "Si", "Si", "Si", "Ge", "Ge", "Si", "Si", "Ge", "Si", "Si", "Si", "Si", "Si", "Si", "Ge", "Si", "Si", "Si", "Ge", "Ge", "Ge", "Si", "Ge", "Si", "Ge", "Si", "Sn", "Ge", "Si", "Si", "Si", "Ge", "Ge", "Si", "Si", "Si", "Si", "Si", "Ge", "Ge", "Ge", "Si", "Ge", "Ge", "Si", "Ge", "Ge", "Ge", "Ge", "Si", "Ge", "Si", "Si", "Si", "Ge", "Si", "Ge", "Ge", "Ge", "Ge", "Si", "Si", "Si", "Ge", "Ge", "Ge", "Si", "Si", "Si", "Ge", "Si", "Si", "Ge", "Si", "Si", "Ge", "Si", "Ge", "Ge", "Si", "Si", "Si", "Ge", "Ge", "Si", "Si", "Si", "Si", "Si", "Ge", "Si"], "positions_A": [[-0.003, -0.002, 0.742], [1.995, 0.0, 2.082], [1.96, 1.917, 3.454], [0.002, 1.914, 4.76], [0.001, 0.025, 6.161], [1.925, 0.017, 7.545], [1.935, 1.943, 8.933], [0.005, 1.943, 10.293], [7.835, 3.92, 0.707], [1.966, 3.916, 2.129], [1.951, 5.918, 3.463], [0.006, 5.919, 4.805], [0.027, 3.892, 6.125], [1.951, 3.897, 7.571], [1.847, 5.887, 8.847], [0.006, 5.894, 10.284], [3.92, -0.005, 0.699], [5.84, -0.009, 2.094], [5.875, 1.924, 3.454], [3.915, 1.945, 4.86], [3.918, 0.001, 6.267], [5.913, 0.017, 7.545], [5.902, 1.918, 8.956], [3.913, 1.909, 10.334], [3.918, 3.922, 0.675], [5.869, 3.928, 2.13], [5.883, 5.913, 3.482], [3.911, 5.89, 4.865], [3.893, 3.916, 6.235], [5.884, 3.898, 7.574], [5.99, 5.915, 8.871], [3.913, 5.924, 10.33], [0.008, 0.002, 11.715], [1.943, 0.019, 13.166], [1.9, 1.939, 14.532], [0.004, 1.969, 15.918], [7.837, 3.917, 11.647], [1.917, 3.903, 13.159], [1.926, 5.9, 14.503], [-0.006, 5.87, 15.869], [3.913, 0.092, 11.878], [5.894, 0.022, 13.154], [5.936, 1.936, 14.537], [3.914, 1.977, 15.852], [3.919, 3.829, 11.802], [5.921, 3.899, 13.159], [5.911, 5.903, 14.49], [3.925, 5.862, 15.848], [-0.0, 7.826, 17.282], [1.963, 7.811, 18.659], [1.979, 1.98, 19.978], [7.802, 1.994, 21.373], [7.836, 0.001, 22.78], [1.978, 0.033, 24.19], [1.99, 1.981, 25.571], [0.032, 1.996, 26.956], [-0.001, 3.93, 17.238], [1.962, 3.946, 18.58], [1.984, 5.858, 19.975], [0.034, 5.844, 21.376], [-0.0, 3.918, 22.779], [1.976, 3.886, 24.127], [1.989, 5.857, 25.57], [7.804, 5.84, 26.956], [3.918, 0.0, 17.284], [5.874, 0.019, 18.659], [5.856, 1.98, 19.968], [3.948, 1.993, 21.352], [3.918, 0.003, 22.712], [5.858, 7.805, 24.19], [5.847, 1.979, 25.571], [3.889, 1.994, 26.949], [3.919, 3.921, 17.25], [5.875, 3.902, 18.582], [5.854, 5.858, 19.987], [3.888, 5.845, 21.361], [3.918, 3.917, 22.715], [5.86, 3.949, 24.127], [5.846, 5.856, 25.571], [3.946, 5.842, 26.949], [-0.0, 7.836, 28.361], [1.979, 7.806, 29.706], [1.998, 1.955, 31.053], [7.81, 1.952, 32.425], [0.0, 3.918, 28.386], [1.981, 3.947, 29.691], [1.997, 5.88, 31.06], [0.023, 5.884, 32.422], [3.917, 0.0, 28.296], [5.856, 0.031, 29.705], [5.837, 1.956, 31.061], [3.941, 1.932, 32.463], [3.917, 3.918, 28.319], [5.854, 3.887, 29.689], [5.838, 5.88, 31.047], [3.897, 5.904, 32.456]]}, "run_times": ["r²SCAN+rVV10 relaxation of a strained layer in VASP, 2 runs (32 atoms): 937 to 1,280 s each on 16 vCPUs (AMD EPYC).", "r²SCAN and HSE06 levels of a strained layer in VASP, 2 runs (32 atoms): 923 to 980 s each on 16 vCPUs (AMD EPYC).", "r²SCAN levels of a strained layer, without and with spin–orbit coupling, in VASP, 2 runs (32 atoms): 666 to 814 s each on 16 vCPUs (AMD EPYC).", "r²SCAN relaxation of the superlattice in VASP (96 atoms): 4,122 s on 60 vCPUs (AMD EPYC)."]}